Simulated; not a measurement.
{"property": "segregation of a dopant, solute or vacancy to a planar fault", "host": "Re", "host_structure": "hcp", "fault": "I2 stacking fault on (0 0 0 1)", "guest": "Hf on a site of Re", "series": ["Guests on sites of Re at the I2 stacking fault on (0 0 0 1) in hcp Re"], "definition": "A segregation energy is that of the cell with the guest at a site, less that with it at the reference, 12.3 Å from the fault's middle. A negative one means that the fault binds the guest.", "method": "r²SCAN, with plane waves and PAW, in a fixed periodic cell of 144 sites, in which the faults lie 27 Å apart and the guest 9.6 Å from its images. The learned potential PET-MAD, which knows no charge, relaxed 15 starts, with the guest or its neighbours pushed off each site. r²SCAN relaxed every atom, from each ideal site, keeping each start's symmetry. The plane waves faded out smoothly about a cutoff of 420 eV, with Gaussian smearing of 0.2 eV, and energies are taken to zero width. It was relaxed on 4×4×1 k-points, and its energy is on 7×7×2. The DFT code's search for lower electronic states ran on each final structure, on the coarser mesh, and included magnetic ones. PBEsol and RPBE repeated the main sites as single points on r²SCAN's structures, at 330 and 330 eV. The structures were scaled by 0.997 for PBEsol and 1.009 for RPBE, which brings the pure host to that functional's own volume. There is no spin–orbit coupling, and no vibration or temperature. Neighbours are listed out to 3.34 Å, or to 1.22 times the nearest one's distance if that is more.", "known_errors": "No segregation energy has been checked directly. The changes that they imply in an intrinsic fault's energy missed their check against four measured alloys of Cu and Ag, with 5 to 10% of solute: all fell, as measured, but the median error was 75% (8 mJ/m²), and the three of Cu fell too far. Wider or longer cells, or denser k-meshes, moved the energies of ten substitutional solutes in nonmagnetic elemental metals by 0.005 eV (5%) on average, and at most by 0.02. Larger cells weren't tried in compounds. A search with three times the starts and no symmetry changed one of 13 cases drawn at random, none of them an interstitial, by over 0.01 eV. That was Ni in TiN, by 0.06, which can leave its site in several directions. A metal's expansion is an estimate, corrected by the finer mesh's stress and a guessed stiffness, and can differ by 0.05 Å from its relaxed structure's.", "segregation_energy_on_the_site_nearest_the_fault's_middle_eV": {"r2SCAN": -0.731, "PBEsol": -0.636, "RPBE": -0.647}, "agreement": "The methods agree on the sign. They span 0.095, or 14% of their mean size.", "sites": [{"height_ang": -1.11, "segregation_energy_eV": {"r2SCAN": -0.731, "PBEsol": -0.636, "RPBE": -0.647}, "r2SCAN": {"without_the_guest": {"stacking": "cubic", "neighbours_ang": "3 Re at 2.731, 9 Re at 2.759", "bader_charge_e": -0.03}, "neighbours_ang": "3 Re at 2.833, 6 Re at 2.862, 3 Re at 2.897", "move_off_the_site_ang": 0.07, "bader_charge_e": 1.57, "segregation_on_the_coarser_mesh_eV": -0.695}}, {"height_ang": -3.36, "segregation_energy_eV": {"r2SCAN": -0.336, "PBEsol": -0.289, "RPBE": -0.293}, "r2SCAN": {"without_the_guest": {"stacking": "hexagonal", "neighbours_ang": "3 Re at 2.728, 9 Re at 2.759", "bader_charge_e": 0.03}, "neighbours_ang": "6 Re at 2.828, 3 Re at 2.837, 1 Re at 2.891, 2 Re at 2.897", "move_off_the_site_ang": 0.08, "bader_charge_e": 1.57, "segregation_on_the_coarser_mesh_eV": -0.328}}, {"height_ang": -5.58, "segregation_energy_eV": {"r2SCAN": 0.026}, "r2SCAN": {"without_the_guest": {"stacking": "hexagonal", "neighbours_ang": "3 Re at 2.728, 3 Re at 2.749, 6 Re at 2.759", "bader_charge_e": 0.0}, "neighbours_ang": "3 Re at 2.825, 6 Re at 2.829, 1 Re at 2.857, 2 Re at 2.866", "move_off_the_site_ang": 0.05, "bader_charge_e": 1.55, "segregation_on_the_coarser_mesh_eV": 0.051}}, {"height_ang": -10.04, "segregation_energy_eV": {"r2SCAN": 0.013}, "r2SCAN": {"without_the_guest": {"stacking": "hexagonal", "neighbours_ang": "3 Re at 2.735, 3 Re at 2.747, 6 Re at 2.759", "bader_charge_e": 0.0}, "neighbours_ang": "2 Re at 2.821, 2 Re at 2.826, 2 Re at 2.832, 1 Re at 2.840, 3 Re at 2.850, 2 Re at 2.861", "move_off_the_site_ang": 0.02, "bader_charge_e": 1.55, "segregation_on_the_coarser_mesh_eV": 0.016}}, {"height_ang": -12.28, "role": "the reference", "stands_at_eV": 0.0, "r2SCAN": {"without_the_guest": {"stacking": "hexagonal", "neighbours_ang": "3 Re at 2.735, 3 Re at 2.747, 6 Re at 2.759", "bader_charge_e": 0.0}, "neighbours_ang": "2 Re at 2.819, 2 Re at 2.826, 2 Re at 2.832, 1 Re at 2.842, 3 Re at 2.852, 2 Re at 2.861", "move_off_the_site_ang": 0.02, "bader_charge_e": 1.55}}], "change_in_the_fault's_energy_for_each_percent_of_those_sites_mJ_per_m2": {"about": "It's an estimate for dilute guests spread at random, with no segregation. One part sums the energies on the 6 atomic planes of Re nearest the fault, and is uncertain by about 1.9, from the reference alone. The other is from the clean fault's energies in the DFT code under biaxial strains of ±2%, as each per cent changes the lattice by +0.14%, taken as alike along all axes.", "r2SCAN": -51.0, "its_parts": {"from_the_sites": -50.6, "from_the_lattice": -0.4}}, "relaxation_volume_at_the_reference_from_the_cell's_pressure_r2SCAN_ang3": 6.2, "clean_fault_r2SCAN": {"energy_mJ_per_m2": 201, "expansion_along_the_normal_ang": 0.01, "volume_for_each_site_ang3": 14.71}, "perfect_crystal_r2SCAN": {"space_group": "P6_3/mmc (194)", "unstrained_cell_to_which_the_indices_refer": {"a_ang": 2.759, "b_ang": 2.759, "c_ang": 4.461, "alpha": 90.0, "beta": 90.0, "gamma": 120.0}, "bulk_modulus_at_fixed_shape_and_sites_GPa": 387}, "structures_r2SCAN": {"about": "The atoms are those nearest the guest, in Å from it, with z along the fault's normal.", "cell_ang": [[8.276, -4.778, 0.0], [0.0, 9.557, 0.0], [-1.379, -0.796, 26.776]], "at_a_height_of_-1.11_ang": ["Hf 0.000 0.000 0.000", "Re 0.002 -1.676 2.283", "Re -1.451 0.840 2.283", "Re 1.454 0.840 2.284", "Re 1.418 -2.482 -0.086", "Re -1.440 2.469 -0.086", "Re 1.442 2.471 -0.087", "Re 2.861 0.013 -0.087", "Re -1.420 -2.484 -0.086", "Re -2.861 0.012 -0.086", "Re -1.401 -0.809 -2.402", "Re 0.003 1.621 -2.402", "Re 1.405 -0.808 -2.402", "Re -2.684 -1.550 2.103", "Re 2.690 -1.551 2.105", "Re 0.002 3.105 2.105", "Re 0.003 -3.142 -2.303", "Re -2.720 1.573 -2.303", "Re 2.725 1.573 -2.306", "Re 0.000 0.000 -4.557", "Re -0.001 1.589 4.428", "Re 1.375 -0.795 4.428", "Re -1.379 -0.796 4.427", "Re 0.000 4.774 -0.063", "Re 4.134 -2.387 -0.063", "Re -4.135 -2.387 -0.063", "Re 1.374 -4.032 2.170", "Re -2.805 3.206 2.170", "Re -1.373 -4.034 2.169", "Re -4.180 0.828 2.169"], "at_the_reference": ["Hf 0.000 0.000 0.000", "Re 1.417 2.438 -0.012", "Re 2.819 0.008 -0.012", "Re 1.389 -2.461 -0.013", "Re -1.437 2.433 -0.013", "Re -1.410 -2.456 -0.012", "Re -2.832 0.007 -0.012", "Re 1.395 0.805 2.341", "Re 1.392 0.804 -2.354", "Re -0.022 -1.636 2.335", "Re -1.428 0.799 2.335", "Re -0.022 -1.633 -2.349", "Re -1.425 0.798 -2.349", "Re 2.707 -1.584 2.185", "Re -0.018 3.136 2.185", "Re 2.709 -1.584 -2.207", "Re -0.017 3.138 -2.207", "Re -2.750 -1.588 2.195", "Re -2.750 -1.588 -2.215", "Re -0.015 -0.009 4.486", "Re -0.013 -0.008 -4.513", "Re -0.013 4.767 -0.009", "Re 4.121 -2.395 -0.009", "Re 4.135 2.387 -0.009", "Re 2.768 3.183 -2.259", "Re 4.141 0.806 -2.259", "Re 1.354 -4.017 2.241", "Re -2.802 3.181 2.241", "Re 1.353 -4.017 -2.259", "Re -2.802 3.180 -2.259"]}, "run_times": ["r²SCAN relaxation of the perfect crystal, in the DFT code (2 atoms): 23 s on 8 vCPUs (AMD EPYC).", "r²SCAN relaxation of a fault, with single points of it and of the perfect crystal, in the DFT code (12 atoms): 305 s on 16 vCPUs (AMD EPYC).", "a search of a guest's sites and forms on the learned potential PET-MAD (144 atoms): 50 s on 16 vCPUs (Intel Xeon).", "r²SCAN runs of the wide cell without a guest, in the DFT code, 2 runs (144 atoms): 363 to 672 s each on 16 vCPUs (AMD EPYC, Intel Xeon).", "r²SCAN relaxation and single point of a guest at one site, in the DFT code, 5 runs (144 atoms): 2,139 to 6,410 s each on 16 vCPUs (AMD EPYC, Intel Xeon).", "PBEsol search for the perfect crystal's volume, in the DFT code (2 atoms): 11 s on 8 vCPUs (AMD EPYC).", "PBEsol single points on r²SCAN's structures, in the DFT code, 3 runs (144 atoms): 1,294 to 1,815 s each on 16 vCPUs (AMD EPYC 9755, Intel Xeon Platinum 8488C).", "RPBE search for the perfect crystal's volume, in the DFT code (2 atoms): 14 s on 8 vCPUs (AMD EPYC).", "RPBE single points on r²SCAN's structures, in the DFT code, 3 runs (144 atoms): 1,450 to 2,688 s each on 16 vCPUs (AMD EPYC 9755, Intel Xeon)."]}